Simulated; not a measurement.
{"step": "Si–H → bare Si + H in a nearby bond", "site": "a dangling bond on Si, backed by two Si and one O", "place": "0.6 Å into the Si from interface 2, the lower (001) face of Si under Al₂O₃", "stack": "Al₂O₃ on Si(001)", "series": ["H that leaves one passivated site, to end in a nearby bond (at H120, a dangling bond on Si, backed by two Si and one O) in a stack of Al₂O₃ on Si(001), by the charge", "the step X–H → bare X + H in a nearby bond (X is the site's own atom), at the dangling bonds in a stack of Al₂O₃ on Si(001)"], "model": "The clean cell has 255 atoms and is 10.9 × 10.9 Å in the plane. It repeats 17 Å of Si and 15 Å of amorphous Al₂O₃, with no vacuum. The cell is a periodic stack of 17 Å of Si(001), at its own r²SCAN lattice in the plane, and 15 Å of amorphous Al₂O₃, of about 3.2 g/cm³. The channel's two faces have 24 Si–O and 4 Si–H bonds, and 2 Si–Si between their own atoms. The film has just enough oxygen to close every shell. The learned potentials NEP89 and PET-MAD melted the film and cooled it over about 110 ps, with restraints that kept the faces' chosen bonds, the layers and a small dipole, and kept it from crystallising. It was chosen from several such quenches for a clean gap and a weak field in the channel, in r²SCAN. r²SCAN made and undid 12 defects in it, to let it settle, and relaxed its atoms and its period. A real interface has many local structures, and this is only one model. The disorder of so small a cell leaves a built-in field of about 0.7 V/nm in the film, in HSE06, which shifts its levels with depth.", "method": "Plane-wave PAW DFT in our DFT code, with waves that fade out about a cutoff of 510 eV and end at 561, the one k-point (¼, ¼, ¼) and 0.01 eV of Gaussian smearing. A model of springs sketched routes for this step, with its possible partners and the sides from which they meet. A learned potential followed those, and proposed 4 routes. The meta-GGA r²SCAN took a single point at each one's top, and relaxed the ends of each, with all atoms free in a fixed lattice. It ran a climbing-image nudged elastic band of five inner images on 2 of them, and the one with about the lowest top is given, with a preference for the named bonds and for low ends. The screened hybrid HSE06 then relaxed that route's ends and band again. The values in the double range-separated hybrid HISS are single points on HSE06's structures. The values in the GGA RPBE are single points on r²SCAN's structures. The periodic images of each stage's fitted dipole are removed by this study's own model of layered dielectrics. Every functional's start, top and end were solved with a search for lower electronic states. This is one step at one site of one model, and another mechanism can be lower. The energies have no vibrations, tunnelling or temperature.", "known_errors": "Against 10 measured activation energies of H₂'s reaction with dangling bonds and of the H's loss, with zero-point terms, HSE06 was 0.35 eV off on average (16% of their size). That missed our marks, but beat predicting no change between like cases. The others' mean misses were: HISS 0.36 eV (17%), r²SCAN 0.39 eV (18%). At the Si and Ge of a channel, its barriers counted from H₂ in the gas were on average 0.33 eV too low (21%), and its energies to free an H atom 0.48 eV too high (18%). Some of the measured barriers count from H₂ dissolved in the oxide, which could move that first error by 0.1 eV (6%) either way. Those are all in Si, SiGe, SiC or SiO₂, and no other material's, passivant's or step's energy was checked. In 162 cases drawn at random, a wider search from another seed found a top over 0.1 eV lower in r²SCAN for 11, by up to 1.05 eV (65% of its barrier). In 124 cases, VASP's r²SCAN barrier on the same structures differed by 0.01 eV on average (0.9%).", "conventions": "The reaction energy is the end's less the start's. Each is this route's own local minimum, with the reactants or the products side by side, and their lowest form can lie well under it. Atoms keep their numbers in the clean stack, but for added ones and the site's own H, which follow those, and z runs across the layers. Each near atom is given in one periodic image, so a bond may cross the cell's edge. An IAO charge is an atom's charge in our DFT code's intrinsic atomic orbitals.", "bonds_in_HSE06": {"broken": ["Si2–H256", "Si7–Si10"], "formed": ["Si7–H256", "Si10–H256"]}, "barrier_eV": {"HSE06": 2.71, "HISS": 2.97, "r²SCAN": 2.64, "RPBE": 2.51}, "reverse_barrier_eV": {"HSE06": 0.62, "HISS": 0.73, "r²SCAN": 0.61, "RPBE": 0.52}, "reaction_energy_eV": {"HSE06": 2.08, "HISS": 2.24, "r²SCAN": 2.03, "RPBE": 1.99}, "agreement_of_the_functionals": {"spread_of_the_barrier": "0.46 eV, or 17% of HSE06's barrier", "all_give_the_reaction_energy_one_sign": true}, "paths": {"HSE06": {"distance_along_it_angstrom": [0.0, 0.78, 1.44, 2.08, 2.77, 3.5, 4.19], "uncorrected_energy_eV": [0.0, 0.45, 1.92, 2.21, 2.71, 2.24, 2.08], "lengths_angstrom": {"Si2–H256": [1.49, 1.49, 1.49, 1.62, 2.02, 2.64, 3.08], "Si7–Si10": [2.37, 2.38, 2.4, 2.38, 2.64, 3.05, 3.14], "Si7–H256": [3.92, 3.19, 2.8, 2.52, 1.91, 1.59, 1.59], "Si10–H256": [3.06, 2.55, 1.95, 1.62, 1.55, 1.6, 1.63]}}, "r²SCAN": {"distance_along_it_angstrom": [0.0, 0.76, 1.54, 2.02, 2.75, 3.52, 4.16], "uncorrected_energy_eV": [0.0, 0.49, 2.03, 2.15, 2.64, 2.17, 2.03], "lengths_angstrom": {"Si2–H256": [1.49, 1.49, 1.52, 1.6, 2.02, 2.67, 3.08], "Si7–Si10": [2.37, 2.38, 2.39, 2.39, 2.65, 3.07, 3.15], "Si7–H256": [3.88, 3.16, 2.76, 2.53, 1.9, 1.59, 1.59], "Si10–H256": [3.04, 2.52, 1.85, 1.64, 1.55, 1.6, 1.63]}}}, "hydrogen's_vibrations_in_r²SCAN": {"moving_atoms_with_all_others_held": ["H256"], "harmonic_modes_per_cm": {"start": [641, 828, 2113], "top": ["582i", 665, 1848], "end": [641, 748, 1966]}, "zero_point_energy_to_add_eV": {"barrier": {"H": -0.066, "D": -0.047}, "reverse_barrier": {"H": -0.052, "D": -0.037}, "reaction_energy": {"H": -0.014, "D": -0.01}}}, "rates": {"about": "Estimates as (kT/h) exp(−barrier/kT), with any zero-point term above, and with no entropy or tunnelling. They are for atoms that already lie as at that end, so the supply of a reactant isn't in them. A barrier under 0.15 eV has none, nor has a path with no top between its ends, or an end that is held or that lies over a dip. The isotope ratio is from the harmonic partition functions of the modes above. An error of 0.1 eV is a factor of 18 at 125 °C, and of 6 at 400 °C.", "forward at 125 °C": {"log10_per_second": {"HSE06": -20.5, "HISS": -23.8, "r²SCAN": -19.7, "RPBE": -18.0}, "spread_in_decades": 5.8, "rate_over_that_with_D_for_every_moving_H": 1.9}, "forward at 400 °C": {"log10_per_second": {"HSE06": -6.6, "HISS": -8.6, "r²SCAN": -6.1, "RPBE": -5.2}, "spread_in_decades": 3.4, "rate_over_that_with_D_for_every_moving_H": 1.6}, "reverse at 125 °C": {"log10_per_second": {"HSE06": 5.7, "HISS": 4.3, "r²SCAN": 5.9, "RPBE": 7.0}, "spread_in_decades": 2.7, "rate_over_that_with_D_for_every_moving_H": 1.7}, "reverse at 400 °C": {"log10_per_second": {"HSE06": 8.9, "HISS": 8.1, "r²SCAN": 9.0, "RPBE": 9.6}, "spread_in_decades": 1.5, "rate_over_that_with_D_for_every_moving_H": 1.5}}, "electrons_in_HSE06": {"gap of Si, eV": 1.13, "start": {"iao_charges": {"H256": -0.13, "Si2": 0.67, "Si7": 1.1, "Si10": -0.16}}, "top": {"iao_charges": {"H256": 0.02, "Si2": 0.28, "Si7": 1.14, "Si10": -0.01}, "localised orbitals over the valence edge of Si": [{"eV": -0.07, "spin": "both", "filling": 1.0, "largest_shares": {"Si2": 0.37, "Si10": 0.09, "Si9": 0.09}}]}, "end": {"iao_charges": {"H256": -0.18, "Si2": 0.26, "Si7": 1.28, "Si10": 0.12}, "localised orbitals over the valence edge of Si": [{"eV": -0.08, "spin": "both", "filling": 1.0, "largest_shares": {"Si2": 0.37, "Si10": 0.11, "Si9": 0.06}}]}}, "ends_in_HSE06": {"start": [{"atom": "H256", "bonds_angstrom": {"Si2": 1.488}}, {"atom": "Si2", "bonds_angstrom": {"H256": 1.488, "O116": 1.659, "Si10": 2.316, "Si9": 2.351}, "bond_angles_degrees": [104.9, 108.7, 110.3, 110.4, 110.4, 112.1]}, {"atom": "Si7", "bonds_angstrom": {"O125": 1.607, "O118": 1.64, "Si10": 2.367, "Si15": 2.39}, "bond_angles_degrees": [103.2, 104.7, 106.8, 110.6, 111.2, 120.1]}, {"atom": "Si10", "bonds_angstrom": {"Si2": 2.316, "Si20": 2.338, "Si7": 2.367, "Si21": 2.368}, "bond_angles_degrees": [101.0, 102.9, 106.4, 110.7, 115.6, 118.5]}], "end": [{"atom": "H256", "bonds_angstrom": {"Si7": 1.586, "Si10": 1.635}, "bond_angles_degrees": [154.7]}, {"atom": "Si2", "bonds_angstrom": {"O116": 1.708, "Si10": 2.325, "Si9": 2.404}, "bond_angles_degrees": [88.6, 101.2, 103.2]}, {"atom": "Si7", "bonds_angstrom": {"O125": 1.583, "H256": 1.586, "O118": 1.605, "Si15": 2.352}, "bond_angles_degrees": [96.2, 100.8, 106.7, 109.5, 114.3, 126.8]}, {"atom": "Si10", "bonds_angstrom": {"H256": 1.635, "Si2": 2.325, "Si20": 2.332, "Si21": 2.353}, "bond_angles_degrees": [93.4, 98.5, 100.9, 115.6, 118.8, 120.5]}]}, "near_atoms_in_HSE06_angstrom": {"start": {"H256": [-0.76, -1.81, -0.95], "Si10": [0.01, -0.01, 1.4], "Si7": [1.0, 1.57, -0.05], "Si2": [-1.55, -1.17, 0.14], "O125": [1.37, 0.91, -1.47], "O116": [-2.67, -0.13, -0.5], "O118": [-0.08, 2.74, -0.46], "Al229": [0.87, 0.73, -3.09], "Si21": [1.42, -1.51, 2.57], "Si20": [-1.39, 1.31, 2.73], "O165": [-0.8, 0.61, -3.67], "O179": [1.48, -0.89, -3.54], "Si3": [-3.87, 0.94, -0.04], "Si15": [2.69, 2.62, 1.27], "Si9": [-2.68, -2.8, 1.4], "Si4": [-1.07, 3.9, 0.15], "O147": [-2.48, -1.95, -2.65], "Al253": [-2.23, -0.46, -3.71], "Al145": [-1.42, -3.12, -3.55], "Si25": [-2.72, -0.1, 4.07], "Si26": [0.06, -2.81, 4.02], "O217": [0.31, -3.31, -3.71], "Si23": [1.44, 3.92, 2.8], "Si17": [-4.1, -1.49, 2.75], "O123": [1.57, -4.65, -1.65], "Al182": [-4.16, -2.58, -2.33], "Si8": [3.63, 4.41, 0.08], "Si1": [-4.29, -3.89, 0.1]}, "top, those over 0.1 Å from the start": {"H256": [0.0, 0.0, 0.0], "Si10": [-0.13, -0.16, 1.53], "Si2": [-1.49, -1.34, -0.23]}, "end, those over 0.1 Å from the start": {"H256": [0.76, 0.58, 0.74], "Si10": [-0.3, -0.37, 1.55], "Si7": [1.18, 1.8, -0.17], "Si2": [-1.49, -1.3, -0.22], "O125": [1.48, 1.06, -1.54], "Si15": [2.76, 2.7, 1.31], "Si9": [-2.61, -2.73, 1.36]}}, "other_routes_in_r²SCAN": ["Its top lies 0.19 eV over the given one's."], "run_times": ["r²SCAN relaxation in our DFT code (255 atoms): 63 s on 16 vCPUs (AMD EPYC).", "r²SCAN single point with a search for lower states in our DFT code, 4 runs (255 atoms): 102 to 156 s each on 16 vCPUs (AMD EPYC, Intel Xeon).", "sketches of the reaction's routes from a model of springs: 4 s on 2 vCPUs (Intel Xeon).", "searches for saddles and their ends with a learned potential, and not DFT (255 atoms): 18 s on one shared H100.", "r²SCAN single point in our DFT code, 4 runs (255 atoms): 30 to 58 s each on 16 vCPUs (AMD EPYC, Intel Xeon).", "r²SCAN relaxation of a reaction's end in our DFT code, 8 runs (255 atoms): 50 to 289 s each on 16 vCPUs (AMD EPYC, Intel Xeon).", "r²SCAN elastic band in our DFT code, 2 runs (255 atoms): 565 to 705 s each on 16 vCPUs (AMD EPYC, Intel Xeon).", "HSE06 relaxation in our DFT code (255 atoms): 289 s on 16 vCPUs (AMD EPYC).", "HSE06 single point with a search for lower states in our DFT code, 4 runs (255 atoms): 433 to 993 s each on 32 vCPUs (AMD EPYC, AMD EPYC 9755, Intel Xeon).", "HSE06 relaxation of a reaction's end in our DFT code, 2 runs (255 atoms): 211 to 548 s each on 16 vCPUs (AMD EPYC, Intel Xeon).", "HSE06 elastic band in our DFT code (255 atoms): 2,574 s on 32 vCPUs (AMD EPYC 9755).", "HISS single point with a search for lower states in our DFT code, 4 runs (255 atoms): 512 to 1,555 s each on 32 vCPUs (AMD EPYC, AMD EPYC 9755, Intel Xeon).", "RPBE single point with a search for lower states in our DFT code, 4 runs (255 atoms): 69 to 220 s each on 16 vCPUs (AMD EPYC, Intel Xeon).", "r²SCAN displacements of hydrogen in our DFT code, 3 runs (255 atoms): 128 to 600 s each on 16 vCPUs (AMD EPYC, Intel Xeon)."]}